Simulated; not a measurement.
{"film": "amorphous Ga–Zn oxide (Ga:Zn = 5:1)", "defect": "one added H", "method": "Plane-wave PAW DFT in VASP 6.6.1, with the potentials In_d, Ga_d_GW, Zn, O and H, at 450 eV, in a periodic amorphous cell of about 72 metal atoms, made self-consistent at the one k-point (¼, ¼, ¼). Each run begins with a rough one in PBEsol, which in a charged cell gives a BRMIX warning, as it starts from neutral atoms. Every run is a single point at a structure that r²SCAN relaxed in our DFT code, in a cell that a learned potential had quenched. A defect's structure is a minimum from a search about one site. It needn't be the lowest there, nor its charge the stable one. The cell has one defect for about 100 O, and a uniform background cancels any charge. Its O are matched to the perfect film's by the least movement, which also names any vacant site, and a distance from the defect is from the nearest of that site and its H. r²SCAN and LAK are meta-GGAs, and HSE06 is a screened hybrid. A quadrupole coupling, as NMR sees it, is C_Q = eQV_zz/h, where V_zz is the largest principal value in size of the electric field gradient at the nucleus, with the atoms at rest and no spin. η is that tensor's asymmetry, from 0 to 1, and near 1 the sign of C_Q means little. Q is 2.85783 for ²H, −25.58 for ¹⁷O, 772 for ¹¹⁵In, 107 for ⁷¹Ga and 122 for ⁶⁷Zn, in mb (Pyykkö, Mol. Phys. 116, 1328, 2018), the last good to 8%. The cores are frozen, so their polarisation is left out. The atoms described are any H, any hydroxyl's O, the nearest metal to any H on metal and, where electrons are trapped, the nearby metal or pair of metals whose spheres gain most s electrons in r²SCAN. Beside an H, those must also match the metals that hold the electrons in our DFT code. If that leaves no O or no metal, the most changed one is added, which is that within 4 Å whose 1s level the defect moves most, up or down. In, Ga and Zn count as bonded to O within 2.65, 2.35 and 2.5 Å, and to H within 2.45, 2.2 and 2.25, and H to O within 1.3.", "film's_making": "The film is modelled by 8 cubic, periodic and stoichiometric cells of 174 atoms, with no surface and no hydrogen of their own. A learned potential cooled each from a melt, at 10 K/ps from 1,900 to 700 K, at no pressure. r²SCAN relaxed the cells to zero pressure, though a cube keeps a shear stress of about 1 GPa, and aged them: it put a vacancy (neutral, and +2) or a proton at each O, or a hydride beside each metal atom, relaxed, undid that and relaxed again, and kept any form that was over 0.04 eV lower with no O–O or metal–metal bond. A wider search can still find lower ones. A sputtered or ALD film isn't made so, and its structure may differ.", "known_errors": "Against PySCF's r²SCAN with all electrons in 11 small molecules, the gradients at In, Ga and Zn were on average 10 to 12% too small with the usual potentials, and 2 to 4% with semicore ones, which free the next s and p shells. With either they were about 4% too small at O, and 3% too large at H. In four cells of amorphous InGaZnO₄, semicore potentials raised In's by 10%, Ga's by 9% and Zn's by 4%. No value here is corrected for that. In five defects' cells with the usual potentials, a cutoff of 600 eV or four k-points moved an element's in r²SCAN by under 1% on average. No larger cell was tried, and no second code has repeated a film.", "lab_check": "Against seven measured couplings of Zn, Ga and O in crystalline oxides and hydroxides, r²SCAN's median miss was 20%, which misses our bar of 15%, LAK's 20% and HSE06's 18%. r²SCAN's were 20 to 26% too small at three Ga, 43% at the one Zn, and up to 17% too large at three O. With semicore potentials, which we tried afterwards, its median miss was 18%. We found none at In or H, or in a film.", "series": "Quadrupole couplings: added H atoms in amorphous Ga–Zn oxide (Ga:Zn = 5:1)", "cell": {"name": "cell 2, site 108", "atoms_with_no_defect": "Ga60 Zn12 O102", "side_Å": 12.89, "film's_density_g/cm³": 5.2}, "charge": "+1", "hydrogen_is": "a hydroxyl", "atoms_within_4_Å_of_the_defect_or_described_below,_by_their_numbers_in_this_cell,_xyz_in_Å": "H 174: 0.00 0.00 0.00; O 134: 0.26 -0.99 -0.19; O 158: -0.33 1.35 0.28; Ga 42: 0.07 -1.19 -2.02; Ga 38: -0.72 -2.02 1.06; Zn 67: 1.52 1.66 0.92; O 124: -1.36 -0.52 2.17; Ga 20: -2.09 0.97 1.35; Ga 8: -1.20 2.29 -1.04; O 72: 0.68 -2.01 2.26; O 108: -2.73 1.41 -0.40; O 104: -1.52 -0.66 -2.63; O 136: 1.21 0.90 2.72; O 143: 2.58 1.70 -0.69; O 157: 1.53 -0.36 -2.78; O 107: -2.53 -2.15 0.54; Ga 12: -0.03 -0.24 3.47; Ga 57: 2.98 0.28 -1.85; Ga 40: 2.34 -2.26 1.49; O 100: 3.28 -0.70 1.62; O 154: -1.01 2.25 -2.82; O 92: 0.22 -3.01 -2.23; O 120: -1.82 2.59 2.26; O 164: -0.62 -3.90 0.39; O 115: 2.15 -3.34 0.00", "nuclei": [{"nucleus": "²H of atom 174", "is": "a hydroxyl's H", "neighbours_(and_how_many_O_each_metal_has)": "nearest O at 1.044 and 1.41 Å; its O has Ga at 1.84 Å (4 O), Ga at 1.89 Å (5 O)", "C_Q_MHz": {"r²SCAN": 0.111, "LAK": 0.105, "HSE06": 0.11}, "η": {"r²SCAN": 0.12, "LAK": 0.13, "HSE06": 0.11}}, {"nucleus": "¹⁷O of atom 134", "is": "a hydroxyl's O", "neighbours_(and_how_many_O_each_metal_has)": "Ga at 1.84 Å (4 O), Ga at 1.89 Å (5 O); H at 1.044 Å", "from_the_defect_Å": 1.04, "in_the_perfect_film": "Ga at 1.83 Å (4 O), Ga at 1.87 Å (5 O), Zn at 2.07 Å (5 O)", "moved_from_there_Å": 0.39, "in_the_perfect_film_in_r²SCAN": {"C_Q_MHz": 5.04, "η": 0.15}, "C_Q_MHz": {"r²SCAN": 4.22, "LAK": 4.05, "HSE06": 4.39}, "η": {"r²SCAN": 0.36, "LAK": 0.5, "HSE06": 0.31}}, {"nucleus": "⁷¹Ga of atom 12", "is": "the most changed metal within 4 Å", "neighbours": "O at 1.85, 1.88, 1.89, 1.93 and 2.26 Å; nearest metal Ga at 3.08 Å", "from_the_defect_Å": 3.48, "in_the_perfect_film": "O at 1.84, 1.87, 1.90, 2.00 and 2.30 Å; nearest metal Ga at 3.11 Å", "moved_from_there_Å": 0.16, "in_the_perfect_film_in_r²SCAN": {"C_Q_MHz": -19.3, "η": 0.92}, "C_Q_MHz": {"r²SCAN": 10.0, "LAK": 10.2, "HSE06": -10.3}, "η": {"r²SCAN": 1.0, "LAK": 0.97, "HSE06": 0.98}}], "other_atoms_within_4_Å": {"columns": "the atom (and its neighbours), its distance from the defect in Å, C_Q in MHz in the perfect film in r²SCAN, the same here in r²SCAN, LAK and HSE06, and η here in r²SCAN", "rows": ["O 158 (Ga2Zn, was Ga3Zn) 1.41 -1.34 2.39 2.23 2.48 0.76", "Ga 42 (4 O) 2.34 -14.8 -13.6 -13.5 -14.3 0.40", "Ga 38 (5 O) 2.39 -24.2 -21.4 -21.7 -22.3 0.50", "Zn 67 (4 O, was 5 O) 2.43 11.1 -20.8 -21.0 -21.7 0.36", "O 124 (Ga3) 2.62 4.11 4.30 4.08 4.42 0.49", "Ga 20 (5 O) 2.67 -17.2 -16.8 -17.0 -17.4 0.72", "Ga 8 (4 O) 2.79 -24.7 -19.6 -19.6 -20.6 0.99", "O 72 (Ga4) 3.10 2.72 2.62 2.48 2.73 0.69", "O 108 (Ga3) 3.10 5.15 4.99 4.61 5.18 0.23", "O 104 (Ga2) 3.11 -5.08 -4.85 -4.51 -5.07 0.96", "O 136 (Ga2Zn) 3.11 5.67 5.76 5.44 5.92 0.41", "O 143 (Ga2Zn) 3.17 5.53 5.71 5.27 5.94 0.28", "O 157 (Ga2Zn) 3.20 5.52 5.55 5.15 5.77 0.75", "O 107 (Ga3) 3.36 4.59 3.38 3.11 3.53 0.37", "Ga 57 (4 O) 3.52 14.1 14.9 14.8 15.3 0.55", "Ga 40 (4 O) 3.57 14.2 -13.1 -13.2 -13.5 0.93", "O 100 (Ga2Zn, was Ga2Zn2) 3.72 -4.60 -5.56 -5.30 -5.73 0.35", "O 154 (Ga2Zn) 3.74 5.12 5.25 4.83 5.45 0.47", "O 92 (Ga3) 3.75 5.59 5.70 5.33 5.89 0.47", "O 120 (Ga3) 3.89 5.24 6.06 5.67 6.30 0.55", "O 164 (Ga3, was Ga4) 3.97 2.76 2.91 2.78 3.04 0.69", "O 115 (Ga3) 3.98 6.02 5.61 5.21 5.84 0.41"]}, "run_times": ["r²SCAN ground state, with core levels and field gradients, in VASP, 2 runs (174 to 175 atoms): 493 to 600 s each on 16 vCPUs (AMD EPYC, Intel Xeon).", "LAK ground state, with core levels and field gradients, in VASP (175 atoms): 687 s on 16 vCPUs (AMD EPYC).", "HSE06 ground state, with core levels and field gradients, in VASP (175 atoms): 3,184 s on 16 vCPUs (AMD EPYC)."]}